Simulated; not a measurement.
{"formula": "Ti3SiC2", "space_group": "P6_3/mmc", "property": "sound speeds, the Debye temperature, and rough estimates of the thermal conductivity", "method": {"name": "Christoffel's equation for sound, starting from the crystal as relaxed in LAK", "program": "VASP 6.6.1", "run_in": "LAK", "by_quantity": ["Debye temperature, longitudinal speed of sound, transverse speed of sound: LAK, from the elastic constants"], "in_general": "The elastic constants, from strained cells in the ground state's own method, give the speeds and the Debye temperature. Cahill's model gives the conductivity of a glass, and Slack's formula a rough one for the crystal, with no scattering calculated and the anharmonicity guessed from Poisson's ratio. In our test on 51 measured crystals, with r²SCAN's elastic constants, Slack's was typically off by a factor of 2.6, either way. The ground state's own program gives the stresses. Our own scripts fit the elastic constants to them, and apply the published formulas."}, "structure": {"cell": {"a": 3.083, "c": 17.756}, "sites": [["Ti", "2a", 0, 0, 0], ["Ti", "4f", "1/3", "2/3", 0.1354], ["Si", "2b", 0, 0, 0.25], ["C", "4f", "1/3", "2/3", 0.5725]], "relaxed_in": "LAK", "starting_structure": "a measured one from the Crystallography Open Database"}, "values": {"longitudinal_sound_speed_of_a_polycrystal_in_km/s": 9.45, "shear_sound_speed_of_a_polycrystal_in_km/s": 5.82, "Debye_mean_of_the_sound_speeds_in_km/s": 6.42, "highest_sound_speed_in_any_direction_in_km/s": 9.6, "lowest_sound_speed_in_any_direction_in_km/s": 5.57, "acoustic_impedance_of_a_polycrystal_in_MRayl": 42.0, "Debye_temperature_from_the_elastic_constants_in_K": 831, "least_lattice_thermal_conductivity_at_300_K_by_Cahill's_model_in_W/(m_K)": 1.52, "lattice_thermal_conductivity_at_300_K_by_Slack's_formula_in_W/(m_K)": null}, "notes_on_the_results": {"notes": ["Sound, from the elastic constants by VASP's LAK: in a polycrystal 9.45 km/s lengthwise and 5.82 in shear, from a bulk modulus of 196 GPa, a shear modulus of 151 GPa and a density of 4.45 g/cm³. Its acoustic impedance is 42.0 MRayl.", "The three waves' speeds in km/s are 9.29, 6.06 and 5.75 along a; 9.30, 6.06 and 6.06 along c. Over all directions they range from 5.57 to 9.60.", "Debye temperature: 831 K, from a mean speed of 6.42 km/s, which is over the single crystal's directions and weights the slowest waves most.", "Cahill's model gives 1.52 W/(m K) at 300 K for the conductivity that its lattice would have as a glass, which is roughly the least that it could have.", "In LAK it is a metal, whose electrons carry and scatter heat, so Slack's estimate is left out."]}, "run_times": {"this_calculation": ["The learned potential PET-OMat, finite-difference Hessian to precondition DFT's relaxation, 4 runs (12 atoms): 6 s each on 4 vCPUs (AMD EPYC), summing to 24 s.", "VASP, LAK relaxation in a fixed cell for the elastic constants, 2 runs (12 atoms, 1,444 k-points): 8.7 min (4 steps) and 16 min (5 steps) on 16 vCPUs.", "VASP, LAK relaxation in a fixed cell for the elastic constants, 2 runs (12 atoms, 1,444 k-points): 23 min (5 steps) and 28 min (3 steps) on 32 vCPUs.", "Together these used 33 vCPU-hours."]}}